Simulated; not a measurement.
{"formula": "RbInSn2Cl6", "space_group": "C2/c", "property": "orbital make-up of the electronic states", "method": {"name": "r²SCAN+rVV10, with Löwdin's projections of the states", "program": "our DFT code", "known_error": "In our tests on 61 crystals, our DFT code and VASP agreed within 0.05 eV on a centre and 1 point on a share nine times in ten, but another choice of orbitals often changes a share by 10 to 60% of itself, and typically moves a centre by 0.1 eV, or by 0.3 for an early metal's d and 0.7 for a metal's p."}, "notes": ["Our DFT code projects the states on free atoms' orbitals, made orthogonal by Löwdin's method, and our own script averages over energy, so counts and shares are approximate.", "A shell's centre is the mean energy of the middle 80% of its filled states, over all its element's atoms, and its marks are the means around their 10% and 90% points. Its count includes its share of the bonds, so a formally empty shell has one too.", "Energies are from the valence-band top, and states are counted down to −17 eV. A shell may have gaps between its marks, so its centre is a mean and needn't be a level. Weight in a distant band can pull a mark far out, and the centre too.", "The shares of the highest filled and the lowest empty state are means over any states that are degenerate with them. Those within 0.3 eV can differ, since a flatter band nearby can outweigh that state.", "The rest of the states lies in shells that aren't named, such as most elements' outer s, or in no orbital, as between the atoms. Most metals' empty p shells aren't projected on, so their neighbours' counts and shares take in part of that weight.", "These states are calculated without spin–orbit coupling, which would split In 5p, Rb 4p and Sn 5p.", "The remaining notes are on the crystal's structure and ground state.", "The gap of a halide in r²SCAN+rVV10 is typically 25 to 35% too narrow, by our tests."], "caution": "The crystal's structure or ground state is in some doubt; see the notes after the results.", "values": {"filled_shells": {"Rb 4p": {"electrons_per_atom": 6.0, "centre_eV": -9.8, "lower_mark_eV": -9.8, "upper_mark_eV": -9.8}, "In 5s": {"electrons_per_atom": 1.8, "centre_eV": -2.18, "lower_mark_eV": -4.9, "upper_mark_eV": -0.2}, "In 5p": {"electrons_per_atom": 0.9, "centre_eV": null, "lower_mark_eV": null, "upper_mark_eV": -1.0}, "Sn 5s": {"electrons_per_atom": 1.8, "centre_eV": -4.8, "lower_mark_eV": -8.8, "upper_mark_eV": -0.6}, "Sn 5p": {"electrons_per_atom": 1.5, "centre_eV": null, "lower_mark_eV": null, "upper_mark_eV": -0.8}, "Cl 3p": {"electrons_per_atom": 5.5, "centre_eV": -2.61, "lower_mark_eV": -4.5, "upper_mark_eV": -1.4}}, "shares_within_0.3_eV_of_the_valence_band_top_percent": {"Cl 3p": 40, "In 5s": 36, "Sn 5s": 14, "Sn 5p": 6, "In 5p": 2, "the rest": 2}, "shares_within_0.3_eV_of_the_conduction_band_bottom_percent": {"Sn 5p": 47, "In 5p": 28, "Cl 3p": 10, "Sn 5s": 3, "the rest": 12}, "shares_of_the_highest_filled_state_percent": {"Cl 3p": 38, "In 5s": 34, "Sn 5s": 17, "Sn 5p": 8, "In 5p": 2, "the rest": 1}, "shares_of_the_lowest_empty_state_percent": {"Sn 5p": 53, "In 5p": 25, "Cl 3p": 7, "Sn 5s": 3, "the rest": 13}}, "structure": {"cell": {"a": 14.291, "b": 9.664, "c": 11.079, "beta": 125.31}, "sites": [["Rb", "4e", 0, 0.2008, 0.25], ["In", "4e", 0, 0.6964, 0.25], ["Sn", "8f", 0.2081, 0.5184, 0.2078], ["Cl", "8f", 0.0947, 0.0751, 0.6846], ["Cl", "8f", 0.1266, 0.2816, 0.0877], ["Cl", "8f", 0.2216, 0.4294, 0.4361]], "relaxed_in": "r²SCAN+rVV10", "starting_structure": "a calculated one from the Alexandria database"}, "ground_state": {"method": "r²SCAN+rVV10", "program": "our DFT code", "energy_above_hull_meV_per_atom": 71, "magnetic_order": "none"}, "notes_on_the_results": {"notes": ["Part of In 5p lies far down, among the s bands, which pull its lower mark down to −15.1 eV, and can pull its centre too, which comes out at −4.85 eV, so neither is given as a value.", "Part of Sn 5p lies far down, among the s bands, which pull its lower mark down to −14.9 eV, and can pull its centre too, which comes out at −4.45 eV, so neither is given as a value.", "The highest energy at which Rb 4p holds most of the states is −9.73 eV, and the next band begins 2.60 eV above that.", "The remaining notes are on the crystal's structure and ground state.", "The crystal's relaxation moved far from the starting structure."]}, "run_times": {"this_property": ["Our DFT code, r²SCAN+rVV10 single point with density of states (20 atoms, 4×4×4 k-mesh, 8×8×8 k-mesh for the density of states): 2.1 min on 16 vCPUs (Intel Xeon)."]}}